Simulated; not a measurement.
{"formula": "SrCrO3", "space_group": "P2_1/m", "property": "relaxed structure and formation energy", "method": {"name": "r²SCAN+U (U = 1 eV on Cr)", "program": "dft", "known_error": "On oxides and halides with a U in our tests, it missed measured formation enthalpies by 0.03 eV per atom and volumes by 1% on average. Its competing phases and elements may have used any of our builds. Put on one zero, their energies agreed within 0.13 meV per atom in nine of ten, but about one magnetic run in fifty ended in another state."}, "notes": ["A learned potential took the relaxation's first steps, and DFT finished it. No distortion of lower symmetry was looked for, except any that an order of spins or orbitals brings, so the crystal may be unstable against one.", "The hull is built from a list of measured and predicted phases of these elements, in the same method. Most of those were relaxed by a learned potential and then loosely by DFT, which in a few left the potential's cell as it was.", "The energies of the metals with a U, and of O₂, F₂ and Cl₂, each have a shift that is fitted to measured formation enthalpies.", "A label such as Sr1 counts that element's sites, in the structure's order.", "The formation energy is relative to fcc Sr (ferromagnetic in r²SCAN, unlike the real metal; the moments lower that metal by about 8 meV per Sr atom), Cr's fitted energy and O₂'s fitted energy.", "Its gap is called direct or indirect in the zone of the magnetic cell, which is twice as large as the crystal's primitive cell and folds its bands.", "r²SCAN+U can choose the wrong magnetic order, or give one to a crystal that really has none.", "With a U, an order of the d orbitals can distort a crystal far more than it really does."], "caution": "Some of these results are doubtful; see the notes after them.", "values": {"formation_energy_eV_per_atom": -2.629, "energy_above_hull_meV_per_atom": 36, "band_gap_eV": 0.33, "gap_is_direct": true, "least_direct_gap_eV": 0.33, "density_g_per_cm3": 5.41, "volume_Å3_per_atom": 11.52, "magnetic_order": "antiferromagnetic", "kind_of_order_is_decided_in_this_method": true, "net_moment_μB_per_formula_unit": 0.0, "dimensions_of_bonding": 3, "is_polar": false, "nearest_neighbours_Å": {"Cr–O": 1.83, "Sr–O": 2.67}, "neighbours": {"Sr1 and Sr2": "12 O at 2.67 to 2.87 Å", "Cr1 and Cr2": "6 O at 1.83 to 1.95 Å [CrO₆ octahedron, angles 80 to 96°]", "O1, O2 and O3": "2 Cr at 1.91 to 1.95 Å (81 to 83° apart) and 4 Sr at 2.67 to 2.78 Å", "O4, O5 and O6": "2 Cr at 1.83 to 1.95 Å (176 to 178° apart) and 4 Sr at 2.69 to 2.87 Å"}, "shortest_distances_of_other_pairs_Å": {"Cr–Cr": 2.54, "Sr–Cr": 3.24, "Sr–Sr": 3.71}, "lowest_mixture_of_other_formulas": [{"formula": "Sr3Cr2O8", "space_group": "C2", "share_of_atoms": 0.65, "formation_energy_eV_per_atom": -2.668, "structure_is_from": "the Materials Project"}, {"formula": "SrCr2O4", "space_group": "Pmmn", "share_of_atoms": 0.35, "formation_energy_eV_per_atom": -2.66, "structure_is_from": "the Materials Project"}], "energy_above_that_mixture_meV_per_atom": 36}, "structure": {"cell": {"a": 5.43, "b": 13.416, "c": 5.435, "beta": 119.17}, "sites": [["Sr", "2e", 0.0028, 0.25, 0.9825], ["Sr", "4f", 0.3352, 0.0944, 0.6593], ["Cr", "2a", 0, 0, 0], ["Cr", "4f", 0.3335, 0.6553, 0.6802], ["O", "2e", 0.514, 0.25, 0.0087], ["O", "2e", 0.5188, 0.25, 0.4773], ["O", "2e", 0.974, 0.25, 0.4734], ["O", "4f", 0.159, 0.5811, 0.3274], ["O", "4f", 0.1599, 0.5806, 0.8346], ["O", "4f", 0.3402, 0.0817, 0.167]], "relaxed_in": "r²SCAN+U (U = 1 eV on Cr)", "before_relaxation": {"source": "a calculated one from the Materials Project", "space_group": "P6_3/mmc", "cell": {"a": 5.547, "c": 13.686}, "sites": [["Sr", "2b", 0, 0, 0.25], ["Sr", "4f", "1/3", "2/3", 0.0931], ["Cr", "2a", 0, 0, 0], ["Cr", "4f", "1/3", "2/3", 0.6554], ["O", "6h", 0.5123, 0.0246, 0.25], ["O", "12k", 0.1653, 0.3306, 0.5811]]}}, "notes_on_the_results": {"notes": ["The crystal's relaxation began in space group P6_3/mmc with 30 atoms in the primitive cell, and didn't keep that symmetry.", "Through its 12 O, Sr1 shares faces with 6 Sr and 8 Cr, and corners with 12 Sr. Through its 12 O, Sr2 shares faces with 7 Sr and 7 Cr, and corners with 9 Sr and 3 Cr. Through its 6 O, Cr1 shares faces with 8 Sr, and corners with 6 Cr (Cr–O–Cr 176 to 178°). Through its 6 O, Cr2 shares faces with 7 Sr and 1 Cr, and corners with 3 Sr and 3 Cr (Cr–O–Cr 176 to 178°).", "Another structure of this formula, one built by analogy with a form of SrMoO₃, in space group P4/mmm, lies 5 meV per atom below the crystal, which counts as a tie, and its volume is about 3% smaller.", "Another structure of this formula, one from the Materials Project in space group P4/mmm, lies 9 meV per atom above the crystal.", "Occupations of the d shells' natural orbitals, out of 1 for each spin, with U = 1 eV on Cr: Cr1, majority 0.97, 0.93, 0.48, 0.40, 0.34 and minority 0.32, 0.29, 0.22, 0.18, 0.16; Cr2, majority 0.97, 0.93, 0.43, 0.39, 0.36 and minority 0.34, 0.32, 0.23, 0.18 × 2.", "The electrons with a U may settle in several states, and this is the lowest that a search found in this cell. The orbitals with a U have less symmetry than the starting structure, and the atoms were free to follow.", "In our tests on oxides of tetravalent or pentavalent Cr, so narrow a gap in r²SCAN with a U was typically a quarter of HSE06's. So it may be several times too narrow, though the only one that we could set against measurement was too wide."]}, "run_times": {"relaxation_and_ground_state": ["The learned potential PET-OMat, first guess at the structure, which DFT may not use (30 atoms): 10 s on 4 vCPUs (AMD EPYC).", "r²SCAN+U single point, 16 runs (30 atoms): from 20 s (108 k-points, light settings) to 5.0 min (30 k-points, spin-polarised) on 4 vCPUs, summing to 23 min.", "r²SCAN+U single point, 75 runs (spin-polarised): from 12 s (30 atoms, 108 k-points, light settings) to 3.6 min (60 atoms, 200 k-points) on 16 vCPUs, summing to 46 min.", "r²SCAN+U search for the lowest filling of the orbitals, 3 runs (spin-polarised, light settings): from 51 s (60 atoms, 4 k-points) to 14 min (30 atoms, 18 k-points) on 4 vCPUs, summing to 25 min.", "r²SCAN+U relaxation, 14 runs (spin-polarised): from 31 s (30 atoms, 147 k-points, 2 steps) to 4.4 min (60 atoms, 60 k-points, 23 steps) on 16 vCPUs, summing to 27 min.", "r²SCAN+U single point (30 atoms, 81 k-points, spin-polarised, light settings): 40 s on 16 vCPUs (AMD EPYC).", "r²SCAN+U single point (60 atoms, 200 k-points, spin-polarised): 2.4 min on 32 vCPUs (AMD EPYC).", "r²SCAN+U single point with band energies, 3 runs (60 atoms, 72 k-points, spin-polarised): from 69 s (bands at 17 k-points) to 2.5 min (bands at 91 k-points) on 16 vCPUs, summing to 5.0 min.", "Together these used 25 vCPU-hours."]}}